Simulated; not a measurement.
{"material": "amorphous SiO₂/largely crystalline HfO₂ with an oxide layer of 50% Ba and 50% Sr", "family": "dipole layers between amorphous silica and largely crystalline hafnia", "design": {"dopant": "Ba", "codopant": "Sr", "share": 50}, "added_cations_1e14_per_cm2": {"Ba": 3.63, "Sr": 3.63}, "method": "Learned potentials made this structure. NEP89 quenched the two films, and PET-MAD relaxed them, and then, with every mass set to 25 u, melted the middle of the stack at 5000 K, held it at 3200 K for 4.5 ps, cooled it to 1400 K in 9 ps and then to 100 K, and relaxed it. r²SCAN at 500 eV (PAW, Γ point, dipole correction) then relaxed it for up to 12 steps, towards 0.12 eV/Å. Atoms tagged 0 stayed where the potentials put them, and those tagged 2 moved as one body. The undoped stacks' and crystalline oxides' values were calculated beforehand in the DFT code, with the same PAW files. A threshold shift is the vacuum step of a blank, which is the same stack with a layer of HfO₂, less this stack's.", "check_against_measurements": "This method missed its check: for six elements, differences between mean shifts were 0.32 V off, where 0.25 was allowed and predicting no change gives 0.44. That supports a large change's direction, and not its size. The other quantities are unchecked. No measured shift was compared for Ba. Measured with Sr alone, in other stacks: the most negative of five caps of unknown dose (Kirsch et al., Applied Physics Letters, 2008), whose shifts were 0.25 to 0.6 V in size (Sivasubramani et al., VLSI Symposium 2007).", "limits": "There is no silicon channel, gate metal or fixed charge, and the layer was put at the interface by hand. The potentials have no explicit long-range electrostatics. PET-MAD's energies favour large dipoles more than r²SCAN's do, so it probably exaggerates differences between layers. The slab's free faces can set its gap. The melt's height is fixed by an assumed volume for each oxide, which the added thickness mostly repeats.", "note": "This is one small glass. Its step scatters from glass to glass by 0.6 to 1.2 V, depending on the layer, so only the mean of many is a prediction. A state's shares are as the DFT code divides it among the atoms, and another division would give other shares.", "zero_of_the_shifts": "The blank only adds HfO₂ to HfO₂, which should shift nothing, yet its vacuum step lies 0.26 ± 0.05 V from that of the stack with no layer, for an unknown cause. So the zero of these shifts is unsure by about that much, and those from the blank were mostly more negative than the measured ones.", "threshold_shift_of_all_cells_V": {"mean": -1.174, "standard_error": 0.09, "cells": 127, "mean_from_the_stack_with_no_layer": -0.912}, "r2SCAN": {"vacuum_step_hafnia_less_silica_eV": 1.068, "slab_gap_eV": 2.76, "highest_filled_state_shares": {"Si": 0.0, "O": 0.94, "Hf": 0.04, "Sr": 0.01, "Ba": 0.01}, "lowest_empty_state_shares": {"Si": 0.28, "O": 0.67, "Hf": 0.0, "Sr": 0.05, "Ba": 0.0}, "threshold_shift_V": -2.316, "largest_force_left_eV_per_angstrom": 0.079, "dopants": {"Ba": {"effective_coordination_number": 4.66, "oxygen_bond_angstrom": 2.637, "share_of_its_oxygens_on_Si": 0.44, "share_of_its_oxygens_on_Hf": 0.56}, "Sr": {"effective_coordination_number": 4.79, "oxygen_bond_angstrom": 2.479, "share_of_its_oxygens_on_Si": 0.56, "share_of_its_oxygens_on_Hf": 0.56}}, "Si_O_Si_bridges": 43, "oxygens_on_one_Si": 10, "O_O_bonds": 0}, "structure_from_the_learned_potentials": {"cell_angstrom": [10.5, 10.5, 29.0], "elements": "Si O O O O O O Si O Si O O Si O Si Si O O O O O O O Si O Si Si Si O Si O O Si O Si O O O Si Si O O O O O O Si Si O O O O O O Si Si O O O O O Si Si O O O O Si O Si O Si Hf O O Hf O O Hf Hf Hf O O Hf O O Hf O O O O O O Hf Hf O O Hf O O O O O O O O Hf O O Hf O O Hf Hf O O Hf O O O O O O Hf O Hf O O O Hf O O O Hf Hf Hf Hf O O O O O Hf Hf Sr O O Ba O Sr Ba Sr O O O O Sr O Ba Ba", "tags": "1110101010101110100110010101011000111110100101100001110011010011010000012111122211122211212122121112111211122212212212112221211112122121212122221111111111111111", "positions_angstrom": [[6.515, 4.107, 11.585], [2.341, 10.068, 11.633], [0.766, 5.664, 13.53], [4.388, 4.452, 6.011], [1.893, 7.426, 11.752], [7.135, 4.186, 5.944], [2.184, 2.328, 11.758], [8.097, 5.47, 6.32], [5.089, 3.505, 11.028], [2.338, 1.19, 5.756], [6.192, 1.478, 9.754], [5.652, 2.505, 7.389], [5.771, 7.594, 9.577], [7.136, 6.697, 9.645], [9.748, 9.238, 16.344], [0.326, 8.301, 8.381], [8.056, 8.143, 11.719], [5.387, 7.601, 7.989], [7.51, 8.94, 6.922], [7.084, 0.016, 12.35], [4.042, 6.292, 13.343], [2.685, 3.723, 7.724], [7.8, 0.941, 7.513], [1.02, 3.224, 11.051], [9.202, 10.196, 5.367], [4.762, 2.012, 10.465], [0.176, 9.542, 5.698], [0.975, 6.084, 12.0], [9.549, 5.746, 5.619], [2.877, 0.954, 12.321], [9.994, 6.47, 11.356], [5.148, 8.707, 5.727], [6.307, 1.23, 8.16], [0.181, 9.492, 7.312], [1.493, 8.843, 11.055], [6.299, 5.574, 12.251], [9.482, 8.139, 9.306], [4.712, 6.905, 10.627], [7.332, 5.234, 9.019], [5.132, 10.328, 5.983], [7.246, 3.16, 12.63], [1.743, 5.409, 5.783], [5.978, 4.854, 8.225], [1.541, 4.785, 11.156], [0.517, 6.892, 7.59], [3.585, 1.934, 9.363], [5.077, 6.727, 12.243], [0.481, 6.482, 6.016], [0.49, 7.967, 5.231], [2.345, 2.781, 5.298], [3.814, 0.568, 5.438], [6.136, 9.039, 10.238], [1.541, 8.662, 9.428], [10.152, 3.03, 11.839], [2.765, 4.144, 6.153], [6.256, 7.944, 6.658], [7.533, 4.196, 10.261], [5.7, 8.184, 12.72], [8.501, 5.274, 7.895], [4.406, 1.081, 11.725], [6.557, 0.323, 5.32], [7.849, 10.387, 6.251], [6.724, 9.099, 11.805], [10.43, 9.122, 11.455], [1.267, 0.123, 5.126], [1.031, 2.651, 9.493], [5.297, 0.058, 7.609], [2.272, 2.344, 8.469], [1.971, 1.234, 7.339], [5.749, 4.013, 6.835], [7.004, 6.656, 6.04], [9.408, 7.938, 10.926], [10.04, 2.142, 23.439], [4.854, 0.215, 19.658], [9.853, 5.667, 17.99], [0.628, 5.565, 19.731], [3.916, 0.505, 16.583], [3.642, 3.891, 23.865], [2.2, 7.39, 22.344], [4.79, 5.64, 23.432], [3.169, 3.914, 17.571], [10.024, 0.39, 19.913], [4.519, 5.406, 18.407], [10.038, 5.642, 23.447], [6.04, 5.64, 21.847], [6.082, 0.389, 23.813], [0.628, 2.228, 19.724], [5.026, 8.357, 17.883], [8.89, 7.393, 23.874], [7.3, 7.328, 20.137], [8.894, 0.398, 23.874], [2.003, 0.452, 20.215], [8.891, 3.89, 23.869], [4.789, 9.137, 23.437], [0.81, 9.167, 19.731], [0.79, 9.135, 21.862], [4.534, 3.889, 16.063], [8.68, 3.93, 17.937], [8.826, 3.885, 15.975], [0.833, 3.893, 23.812], [7.534, 9.146, 18.332], [4.41, 2.527, 18.627], [1.89, 3.863, 20.242], [3.318, 9.138, 22.05], [10.013, 7.432, 19.848], [4.727, 7.355, 20.126], [3.35, 7.284, 18.48], [8.569, 2.143, 22.05], [0.834, 0.392, 23.812], [7.455, 7.392, 22.34], [9.856, 3.904, 19.771], [3.642, 7.39, 23.864], [10.041, 9.141, 23.449], [5.983, 5.739, 19.731], [8.568, 9.144, 22.063], [3.314, 5.64, 22.048], [8.608, 0.434, 18.488], [0.796, 2.141, 21.856], [6.85, 3.889, 20.156], [7.306, 0.454, 20.181], [0.788, 5.645, 21.86], [3.321, 2.139, 22.055], [6.083, 3.897, 23.812], [6.003, 2.041, 19.729], [3.642, 0.388, 23.868], [5.92, 8.974, 19.603], [9.818, 2.132, 18.028], [1.94, 2.098, 18.103], [2.347, 9.195, 18.339], [7.456, 0.393, 22.346], [1.985, 7.382, 20.184], [8.567, 5.643, 22.059], [6.082, 7.386, 23.808], [8.639, 7.367, 18.401], [7.453, 3.893, 22.34], [3.31, 0.582, 18.429], [4.789, 2.14, 23.444], [0.583, 9.408, 15.49], [6.043, 2.146, 21.862], [7.308, 5.701, 18.104], [0.832, 7.392, 23.822], [6.043, 9.136, 21.855], [2.204, 3.89, 22.339], [2.205, 0.389, 22.341], [0.618, 1.712, 16.026], [10.098, 9.217, 18.005], [3.141, 7.006, 16.445], [3.094, 3.992, 13.913], [1.792, 3.863, 16.046], [9.05, 4.498, 13.612], [5.958, 1.753, 15.805], [8.411, 1.503, 11.199], [2.785, 1.029, 13.889], [7.259, 2.099, 18.104], [9.024, 7.763, 16.293], [1.979, 5.582, 18.248], [0.824, 6.136, 16.084], [8.855, 0.116, 16.345], [5.58, 6.316, 16.041], [3.083, 9.126, 15.074]]}, "structure_after_r2SCAN": {"cell_angstrom": [10.5, 10.5, 29.0], "elements": "Si O O O O O O Si O Si O O Si O Si Si O O O O O O O Si O Si Si Si O Si O O Si O Si O O O Si Si O O O O O O Si Si O O O O O O Si Si O O O O O Si Si O O O O Si O Si O Si Hf O O Hf O O Hf Hf Hf O O Hf O O Hf O O O O O O Hf Hf O O Hf O O O O O O O O Hf O O Hf O O Hf Hf O O Hf O O O O O O Hf O Hf O O O Hf O O O Hf Hf Hf Hf O O O O O Hf Hf Sr O O Ba O Sr Ba Sr O O O O Sr O Ba Ba", "tags": "1110101010101110100110010101011000111110100101100001110011010011010000012111122211122211212122121112111211122212212212112221211112122121212122221111111111111111", "positions_angstrom": [[6.598, 4.059, 11.558], [2.606, 9.85, 11.429], [0.952, 5.329, 13.329], [4.388, 4.452, 6.011], [2.008, 7.208, 11.561], [7.135, 4.186, 5.944], [2.07, 2.07, 11.71], [8.097, 5.47, 6.32], [5.148, 3.497, 10.997], [2.338, 1.19, 5.756], [6.191, 1.449, 9.755], [5.652, 2.505, 7.389], [5.828, 7.597, 9.557], [7.184, 6.691, 9.619], [10.222, 8.395, 15.762], [0.326, 8.301, 8.381], [8.17, 8.149, 11.729], [5.387, 7.601, 7.989], [7.51, 8.94, 6.922], [7.078, -0.064, 12.444], [4.022, 6.158, 13.124], [2.685, 3.723, 7.724], [7.8, 0.941, 7.513], [0.995, 3.07, 10.993], [9.202, 10.196, 5.367], [4.767, 2.009, 10.464], [0.176, 9.542, 5.698], [1.077, 5.886, 11.851], [9.549, 5.746, 5.619], [2.874, 0.739, 12.245], [10.076, 6.382, 11.297], [5.148, 8.707, 5.727], [6.307, 1.23, 8.16], [0.181, 9.492, 7.312], [1.636, 8.668, 10.973], [6.377, 5.534, 12.182], [9.512, 8.164, 9.336], [4.757, 6.873, 10.537], [7.344, 5.218, 9.018], [5.132, 10.328, 5.983], [7.294, 3.095, 12.602], [1.743, 5.409, 5.783], [5.978, 4.854, 8.225], [1.575, 4.602, 10.937], [0.517, 6.892, 7.59], [3.595, 1.957, 9.36], [5.117, 6.632, 12.131], [0.481, 6.482, 6.016], [0.49, 7.967, 5.231], [2.345, 2.781, 5.298], [3.814, 0.568, 5.438], [6.226, 9.022, 10.247], [1.602, 8.598, 9.338], [10.113, 2.94, 11.754], [2.765, 4.144, 6.153], [6.256, 7.944, 6.658], [7.575, 4.15, 10.214], [5.756, 8.066, 12.667], [8.501, 5.274, 7.895], [4.414, 1.119, 11.751], [6.557, 0.323, 5.32], [7.849, 10.387, 6.251], [6.792, 9.024, 11.828], [10.612, 9.004, 11.467], [1.267, 0.123, 5.126], [0.986, 2.518, 9.43], [5.297, 0.058, 7.609], [2.272, 2.344, 8.469], [1.971, 1.234, 7.339], [5.749, 4.013, 6.835], [7.004, 6.656, 6.04], [9.524, 7.878, 10.958], [10.687, 1.414, 22.895], [5.444, -0.508, 19.121], [10.372, 4.916, 17.53], [1.185, 4.853, 19.235], [4.665, -0.184, 16.094], [4.289, 3.162, 23.321], [2.847, 6.661, 21.8], [5.438, 4.911, 22.888], [3.665, 3.251, 17.167], [10.633, -0.41, 19.308], [5.055, 4.697, 17.963], [10.686, 4.913, 22.903], [6.687, 4.912, 21.303], [6.729, -0.339, 23.269], [1.242, 1.482, 19.195], [5.676, 7.602, 17.403], [9.538, 6.664, 23.33], [7.912, 6.601, 19.616], [9.541, -0.33, 23.33], [2.61, -0.252, 19.663], [9.539, 3.162, 23.325], [5.436, 8.408, 22.893], [1.411, 8.433, 19.174], [1.437, 8.406, 21.318], [4.982, 3.267, 15.626], [9.131, 3.205, 17.665], [9.178, 3.054, 15.652], [1.48, 3.164, 23.268], [8.139, 8.427, 17.828], [4.942, 1.84, 18.192], [2.526, 3.122, 19.631], [3.965, 8.41, 21.506], [10.618, 6.713, 19.358], [5.338, 6.663, 19.655], [3.954, 6.6, 18.033], [9.216, 1.414, 21.506], [1.481, -0.337, 23.268], [8.102, 6.663, 21.796], [10.451, 3.183, 19.351], [4.289, 6.661, 23.32], [10.688, 8.412, 22.905], [6.556, 5.038, 19.22], [9.216, 8.415, 21.519], [3.961, 4.912, 21.504], [9.173, -0.297, 17.941], [1.444, 1.412, 21.312], [7.55, 3.159, 19.507], [7.909, -0.282, 19.654], [1.435, 4.916, 21.316], [3.968, 1.41, 21.511], [6.73, 3.168, 23.268], [6.565, 1.288, 19.206], [4.29, -0.341, 23.324], [6.546, 8.279, 19.109], [10.328, 1.45, 17.617], [2.479, 1.366, 17.504], [2.944, 8.506, 17.763], [8.104, -0.336, 21.802], [2.605, 6.707, 19.674], [9.214, 4.914, 21.515], [6.729, 6.658, 23.264], [9.209, 6.638, 17.918], [8.1, 3.164, 21.796], [3.914, -0.086, 17.876], [5.436, 1.411, 22.9], [1.003, 8.289, 14.827], [6.69, 1.418, 21.318], [7.825, 5.018, 17.582], [1.48, 6.664, 23.278], [6.69, 8.407, 21.311], [2.851, 3.161, 21.795], [2.853, -0.34, 21.797], [0.911, 1.338, 15.495], [10.696, 8.29, 17.388], [3.758, 6.355, 15.991], [3.501, 3.681, 13.649], [2.232, 3.361, 15.672], [9.241, 4.354, 13.725], [6.567, 1.222, 15.233], [8.418, 1.408, 11.211], [2.69, 0.647, 13.791], [7.781, 1.294, 17.578], [9.346, 6.98, 15.733], [2.544, 4.972, 17.788], [1.414, 5.722, 15.737], [9.483, -0.638, 15.808], [6.136, 5.748, 15.628], [3.52, 8.55, 14.702]]}, "run_times": ["melt and quench of 2 cells with the learned potential PET-MAD, 64 runs (160 atoms): 2,020 to 5,320 s each on 4 vCPUs (AMD EPYC, Intel Xeon).", "r²SCAN relaxation, 127 runs (160 atoms): 115 to 1,219 s each on 16 vCPUs (AMD EPYC, Intel Xeon).", "HSE06 single point, 4 runs (160 atoms): 393 to 486 s each on 16 vCPUs (AMD EPYC)."]}